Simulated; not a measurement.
{"formula": "Sc3Hf2Zn3", "space_group": "Immm", "property": "orbital make-up of the electronic states", "method": {"name": "r²SCAN, with Löwdin's projections of the states", "program": "our DFT code", "known_error": "In our tests on 61 crystals, our DFT code and VASP agreed within 0.05 eV on a centre and 1 point on a share nine times in ten, but another choice of orbitals often changes a share by 10 to 60% of itself, and typically moves a centre by 0.1 eV, or by 0.3 for an early metal's d and 0.7 for a metal's p."}, "notes": ["Our DFT code projects the states on free atoms' orbitals, made orthogonal by Löwdin's method, and our own script averages over energy, so counts and shares are approximate.", "A shell's centre is the mean energy of the middle 80% of its filled states, over all its element's atoms, and its marks are the means around their 10% and 90% points. Its count includes its share of the bonds, so a formally empty shell has one too.", "In our tests against measurement (in arXiv:1505.05245 and arXiv:2007.11150), r²SCAN put the d states of Zn and Cd 1.6 to 3.2 eV too high.", "Energies are from the Fermi level, and states are counted down to −17 eV. A shell may have gaps between its marks, so its centre is a mean and needn't be a level. Weight in a distant band can pull a mark far out, and the centre too.", "Densities of states are of both spins, and are converged to about 5%, except beside narrow peaks and in dips. Those at the Fermi level are averaged over about 0.1 eV, so beside a steep edge they take in its tail.", "The rest of the states lies in shells that aren't named, such as most elements' outer s, or in no orbital, as between the atoms. Most metals' empty p shells aren't projected on, so their neighbours' counts and shares take in part of that weight.", "The d shell of Sc is wide enough to take in part of the neighbours' states, so its weight in the filled states and at the Fermi level can be too high.", "These states are calculated without spin–orbit coupling, which would split Hf 5d."], "values": {"filled_shells": {"Sc 3d": {"electrons_per_atom": 2.1, "centre_eV": -1.53, "lower_mark_eV": -4.5, "upper_mark_eV": -0.2}, "Hf 5d": {"electrons_per_atom": 3.3, "centre_eV": -1.67, "lower_mark_eV": -3.7, "upper_mark_eV": -0.4}, "Zn 3d": {"electrons_per_atom": 9.9, "centre_eV": -7.3, "lower_mark_eV": -7.5, "upper_mark_eV": -7.1}}, "states_at_the_fermi_level_per_eV_per_atom": 0.61, "mean_states_per_eV_per_atom_in_ranges_from_the_fermi_level": {"−1.5 to 0 eV": 0.73, "−0.3 to 0 eV": 0.66, "0 to 0.3 eV": 0.72, "0 to 1.5 eV": 0.96}, "shares_at_the_fermi_level_percent": {"Sc 3d": 52, "Hf 5d": 24, "Zn 3d": 1, "the rest": 23}, "states_at_the_fermi_level_per_eV_per_atom_of_its_element": {"Sc 3d": 0.85, "Hf 5d": 0.6, "Zn 3d": 0.013}}, "structure": {"cell": {"a": 3.289, "b": 4.782, "c": 19.854}, "sites": [["Sc", "2a", 0, 0, 0], ["Sc", "4j", 0.5, 0, 0.3758], ["Hf", "4i", 0, 0, 0.2305], ["Zn", "2c", 0.5, 0.5, 0], ["Zn", "4j", 0.5, 0, 0.1137]], "relaxed_in": "r²SCAN", "starting_structure": "a calculated one from the Alexandria database"}, "ground_state": {"method": "r²SCAN", "program": "our DFT code", "energy_above_hull_meV_per_atom": 41, "magnetic_order": "none"}, "notes_on_the_results": {"notes": ["Within 1.5 eV of the Fermi level the density of states, per eV and atom and averaged over about 0.1 eV, is highest (1.56) at +1.35 eV. Within 1.5 eV of the Fermi level it is lowest (0.61) at the Fermi level."]}, "run_times": {"this_property": ["Our DFT code, r²SCAN single point with density of states (8 atoms, 11×11×11 k-mesh, 20×20×20 k-mesh for the density of states): 68 s on 16 vCPUs (AMD EPYC)."]}}